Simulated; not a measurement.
{"formula": "AgCoF4", "space_group": "Cmmm", "property": "electric field gradients and quadrupole couplings", "method": {"name": "r²SCAN+U (U = 2.3 eV on Co)", "program": "dft", "known_error": "In our tests on 74 crystals, none a known magnet or with a U, 83 quadrupole couplings lay typically 10% from the measured ones, but small ones can be far off, and in four salts with nearly degenerate d orbitals Fe's Mössbauer splittings were mostly 1.6 to 3 times too large."}, "notes": ["The gradients are for atoms at rest. Vzz is the tensor's principal value of largest size. A coupling is the size of eQVzz/h, for the isotope's tabulated quadrupole moment Q (Stone, IAEA, INDC(NDS)-0833, 2021). A site's number counts its element's sites in the structure's order.", "The gradients are those of the magnetic state, whose order, uneven filling of the orbitals or slight distortion can give a site a gradient or an asymmetry that the structure's symmetry forbids. Where it makes a site's atoms differ, the largest is given. An NQR line leaves out the hyperfine field of that order, which would split it.", "The remaining notes are on the crystal's structure and ground state.", "In our tests on five chlorides and bromides, the gap in r²SCAN with a U was up to 1.5 eV too narrow. We have tested no fluoride, whose gap may be several eV too narrow.", "r²SCAN+U can choose the wrong magnetic order, or give one to a crystal that really has none."], "caution": "The crystal's structure or ground state is in some doubt; see the notes after the results.", "structure": {"cell": {"a": 7.32, "b": 7.334, "c": 3.09}, "sites": [["Ag", "2a", 0, 0, 0], ["Co", "2c", 0.5, 0, 0.5], ["F", "4h", 0.2501, 0, 0.5], ["F", "4i", 0, 0.3268, 0]], "relaxed_in": "r²SCAN+U (U = 2.3 eV on Co)", "starting_structure": "a calculated one, made by putting other elements into a structure from the Materials Project or the Crystallography Open Database and relaxing it with the learned potential PET-OMat"}, "values": {"sites": {"Ag": {"Vzz_1e21_V_per_m2": 5.18, "asymmetry": 0.03}, "Co": {"Vzz_1e21_V_per_m2": 11.9, "asymmetry": 0.09, "Vzz_axis": "along a (towards a neighbouring F)", "isotope": "59Co", "quadrupole_coupling_size_MHz": 121, "highest_NQR_line_MHz": 25.8}, "F1": {"Vzz_1e21_V_per_m2": 9.65, "asymmetry": 0.38}, "F2": {"Vzz_1e21_V_per_m2": -8.31, "asymmetry": 0.25}}}, "ground_state": {"method": "r²SCAN+U", "program": "dft", "energy_above_hull_meV_per_atom": 27, "magnetic_order": "antiferromagnetic"}, "notes_on_the_results": {"notes": ["By Löwdin's projections, Co's d orbitals hold 6.76 electrons, and dxy + dx²−y² − (dxz + dyz)/2 − dz² is +0.66, with z along the axis of Vzz. These counts move charge from anions to cations, so they compare only between sites with like neighbours, and to about 0.03 electron. A positive imbalance makes Vzz more positive, but uneven p orbitals, which aren't counted, often outweigh it.", "The remaining notes are on the crystal's structure and ground state.", "The crystal lies 27 meV per atom above another structure of this formula, one built by analogy with a form of AgPdF₄, in space group P2_1/c.", "The electrons with a U may settle in several states, and this is the lowest that a search found in this cell."]}, "run_times": {"this_property": ["r²SCAN+U single point with electric field gradients (12 atoms, 224 k-points, spin-polarised): 40 s on 4 vCPUs (AMD EPYC).", "r²SCAN+U single point (12 atoms, 224 k-points, spin-polarised): 53 s on 4 vCPUs (AMD EPYC).", "Together these used 6.2 vCPU-minutes."]}}